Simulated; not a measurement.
{"title": "Diffusion of Ir through RhAl, by Rh vacancies", "series": ["Guests in RhAl, on the Rh site", "Ir in intermetallic compounds, on a host atom's site"], "method": "Plane-wave PAW DFT in our DFT code, in a neutral periodic cell of the ideal crystal, of fixed size, at 0 K, with no zero-point energy or spin–orbit coupling. The learned potential PET-OMat-S 1.0 proposed starting structures, and gives none of the values. r²SCAN relaxed them with quicker settings: a 2×2×2 k-mesh, a smearing of 0.2 eV, coarser grids, larger cores for a host's late metals, and plane waves that fade out around 390 eV. r²SCAN's energies are single points at those structures, on a 8×8×8 mesh (interpolated from a coarser one) with that cutoff at 570 eV and a search for lower electronic and magnetic states, and are extrapolated from a smearing of 0.1 eV to none. PBEsol, RPBE and optB86b-vdW gave single points on the coarse mesh, with spin only where r²SCAN has moments and with those structures stretched to each one's own lattice, and take r²SCAN's correction for the mesh.", "search": "The potential found 4 forms and tried 30 paths between them. r²SCAN then made 5 relaxations, screened the saddles that could matter by single points, and made 2 climbing-image elastic bands, from bent starts. No saddle's vibrations were calculated. The search allows one vacancy, within 5.4 Å of the guest, and at most one host atom on a wrong site, so it leaves out clusters of vacancies. This is diffusion through the perfect lattice, while in a real film grain boundaries are often much faster.", "definitions": "The migration barrier is the highest saddle of the lowest path found on which the guest can travel without end, over the defect's lowest form. The pair has to travel as a whole, so the vacancy must also get round the guest, or leave it and come back. A binding energy is positive where the two attract. The activation energies are the highest saddle over the lone guest on its site, with and without the cost of making the vacancy, and hold at low temperature while few guests are paired. But where a vacancy costs less than the binding energy, most guests on these sites are paired in equilibrium, so the one with equilibrium vacancies counts from the pair, and equals the migration barrier. Clusters aren't allowed for. A guest that prefers another sort of site has to pay that difference too. A removed host atom goes to a reservoir at either of two limits. Each is where the host meets that pure element (face-centred cubic Rh; face-centred cubic Al) or, if that comes first, where the other element's vacancies cost nothing. Each method has its own limits, which are named as in r²SCAN. These are outer bounds, which ignore antisites, the host's other compounds and any that the guest would form. A relaxation volume is by how much the defect would swell a free crystal, and directions are on the conventional cell's three axes.", "known_errors": "Against measurements, the main method's activation energies with equilibrium vacancies, taken at a pure element's chemical potential or midway between the two and not at these records' narrower limits, were 51% off on average (2.25 eV, and at worst 101% too high, for Mo in MoSi₂) for 10 cases in TiC, ZrC, NbC, NiAl, MoSi₂, TiSi₂, CoSi₂ and TiN, and 9 were too high. That misses our mark for the values. The other functionals erred alike. The cell's size and the search's limits explain a part. The rest, which wasn't tested, is probably that real samples are off stoichiometry, and diffuse by clusters of defects or along boundaries. So diffusion in a real film may be many decades faster. The barrier wasn't checked apart from the other terms. In tests, a final mesh 1.6 times as dense moved 9 barriers by 0.01 eV on average (0.4% of their size, and 0.03 eV at most), and 21 vacancies' formation energies by 0.03 eV on average (1.4% of their size, and 0.13 eV at most). Cells of twice the size moved 14 barriers by 0.09 eV on average (3.0% of their size, and 0.39 eV at most), and 12 vacancies' formation energies by 0.07 eV on average (2.3% of their size, and 0.29 eV at most). VASP in our DFT code's place moved 7 barriers by 0.01 eV on average (0.3% of their size, and 0.02 eV at most), and 4 vacancies' formation energies by 0.01 eV on average (0.3% of their size, and 0.02 eV at most). The search can miss a lower path or form. Of 53 routes that a test searched again, twice as hard and with other potentials, 4 ended with a saddle or a resting form over 0.1 eV lower, and 2 with one that much higher, by up to 23% of the barrier. Binding energies are less sure in proportion. The denser mesh moved 7 of them by 0.03 eV on average (9% of their size, and 0.06 eV at most), and the larger cells moved 10 by 0.04 eV (10%, and 0.14 eV at most).", "host": {"name": "RhAl", "structure": "CsCl type", "space_group": "Pm-3m (221)", "r²SCAN lattice constants, Å": [2.979, 2.979, 2.979], "r²SCAN bulk modulus, GPa": 213, "supercell": "108 sites, at least 12.64 Å from their images", "formation energy, eV per atom": {"r²SCAN": -1.16, "PBEsol": -1.09, "RPBE": -1.06, "optB86b-vdW": -1.07}, "r²SCAN mean Bader charges, e": {"Rh": -2.14, "Al": 2.14}, "r²SCAN chemical potentials, in eV from the pure elements'": {"Rh-rich (where Al vacancies cost nothing)": {"Rh": -0.2, "Al": -2.13}, "Al-rich (where Rh vacancies cost nothing)": {"Rh": -1.99, "Al": -0.34}}}, "values": {"migration barrier, eV": {"r²SCAN": 4.39, "PBEsol": 4.25, "RPBE": 3.86, "optB86b-vdW": 4.03}, "vacancy's formation energy, eV": {"against pure Rh": {"r²SCAN": 1.99, "PBEsol": 1.94, "RPBE": 1.82, "optB86b-vdW": 1.85}, "Rh-rich (where Al vacancies cost nothing)": {"r²SCAN": 1.78, "PBEsol": 1.94, "RPBE": 1.59, "optB86b-vdW": 1.73}, "Al-rich (where Rh vacancies cost nothing)": {"r²SCAN": 0.0, "PBEsol": 0.0, "RPBE": 0.0, "optB86b-vdW": 0.0}}, "activation energy with equilibrium vacancies, eV": {"Rh-rich (where Al vacancies cost nothing)": {"r²SCAN": 6.09, "PBEsol": 6.11, "RPBE": 5.36, "optB86b-vdW": 5.68}, "Al-rich (where Rh vacancies cost nothing)": {"r²SCAN": 4.39, "PBEsol": 4.25, "RPBE": 3.86, "optB86b-vdW": 4.03}}, "binding energy of the lowest pair, eV": {"r²SCAN": 0.09, "PBEsol": 0.08, "RPBE": 0.09, "optB86b-vdW": 0.09}, "activation energy at a fixed concentration of vacancies, eV": {"r²SCAN": 4.3, "PBEsol": 4.17, "RPBE": 3.77, "optB86b-vdW": 3.95}, "r²SCAN binding energy of a pair 5.16 Å apart, eV": 0.01, "the path's highest hop that moves the guest": {"in which": "the guest moves 3.01 Å", "its top over the lowest pair, eV": {"r²SCAN": 4.39, "PBEsol": 4.25, "RPBE": 3.86, "optB86b-vdW": 4.03}}, "directions": "That barrier is for travel in all three dimensions.", "agreement": "r²SCAN, PBEsol, RPBE and optB86b-vdW put the migration barrier from 3.86 to 4.39 eV, a spread of 12% of r²SCAN's value."}, "rates": {"about": "Each is log₁₀ of a rate in s⁻¹, as ν exp(−E/kT) with that functional's energy. ν is 3.5 THz, the frequency in a sine-shaped well of the limiting hop's r²SCAN height, length and mass. That leaves out the entropy and the number of equivalent hops, which can add two or more decades, and an error of 0.1 eV is 0.75 decades at 400 °C.", "one pair's passages over the highest saddle": {"100 °C": {"r²SCAN": -46.8, "PBEsol": -44.9, "RPBE": -39.6, "optB86b-vdW": -41.9}, "400 °C": {"r²SCAN": -20.3, "PBEsol": -19.3, "RPBE": -16.4, "optB86b-vdW": -17.7}, "800 °C": {"r²SCAN": -8.1, "PBEsol": -7.4, "RPBE": -5.6, "optB86b-vdW": -6.4}}}, "the lowest form, in r²SCAN": {"form": "The guest is on a site of Rh, 0.02 Å from its centre. Empty site: Rh (3.0 Å from the guest).", "guest's nearest atoms' distances, Å": {"Al": [2.56, 2.56, 2.56, 2.56, 2.57, 2.57, 2.57, 2.57], "Rh": [2.97, 2.97, 2.98, 2.98, 2.98]}, "guest's Bader charge, e": -3.29, "guest's Bader volume, Å³": 27.7, "guest's moment, μB": 0.0, "relaxation volume, Å³": -3.7, "atoms around the guest (x y z from it, Å)": "Al -1.43 1.43 1.58; Al 1.43 1.43 1.58; Al 1.43 -1.43 1.58; Al -1.43 -1.43 1.58; Al -1.49 1.49 -1.47; Al -1.49 -1.49 -1.47; Al 1.49 1.49 -1.47; Al 1.49 -1.49 -1.47; Rh 0.00 2.97 0.02; Rh -2.97 0.00 0.02; Rh 2.98 0.00 0.02; Rh 0.00 -2.98 0.02; Rh 0.00 0.00 -2.98"}, "the highest saddle, in r²SCAN": {"on a hop in which": "the guest moves 3.01 Å", "guest's nearest atoms' distances, Å": {"Al": [2.34, 2.34, 2.35, 2.35]}, "guest's Bader charge, e": -2.22, "guest's Bader volume, Å³": 26.8, "guest's moment, μB": 0.0, "relaxation volume, Å³": 3.4, "atoms around the guest (x y z from it, Å)": "Al 1.66 1.66 0.00; Al 1.66 -1.66 0.00; Al -1.66 1.66 0.00; Al -1.66 -1.66 0.00; Rh 2.98 0.00 1.49; Rh 2.98 0.00 -1.49; Rh 0.00 2.98 -1.49; Rh 0.00 2.98 1.49; Rh 0.00 -2.98 1.49; Rh 0.00 -2.98 -1.49; Rh -2.98 0.00 1.49; Rh -2.98 0.00 -1.49"}, "path": {"about": "Energies here are r²SCAN's with the quicker settings, over form A, which is the lowest with the final ones. These hops can be repeated without end, and each round advances the guest by 1.72 Å along [1 1 1] on average.", "forms": {"A": {"energy, eV": 0.0, "form": "The guest is on a site of Rh, 0.02 Å from its centre. Empty site: Rh (3.0 Å from the guest)."}, "B": {"energy, eV": 0.09, "form": "The guest is on a site of Rh, 0.01 Å from its centre. Empty site: Rh (4.2 Å from the guest)."}}, "hops": [{"from": "A", "to": "B", "in which": "an atom of Rh moves 3.05 Å", "top, eV": 3.56}, {"from": "B", "to": "A", "in which": "an atom of Rh moves 3.05 Å", "top, eV": 3.56}, {"from": "A", "to": "A", "in which": "the guest moves 3.01 Å", "top, eV": 4.41}]}, "run_times": ["r²SCAN relaxation of the perfect supercell, in our DFT code (108 atoms): 87 s on 16 vCPUs (AMD EPYC).", "r²SCAN single points at the full cutoff, on the fine mesh with a search for lower electronic states, and on the coarse mesh, in our DFT code, 6 runs (107 to 108 atoms): 49 to 60 s each on one H100.", "single points in PBEsol, RPBE, optB86b-vdW, in our DFT code, 4 runs (107 to 108 atoms): 10 to 20 s each on one H100.", "relaxations of a reference crystal or molecule in each functional, in our DFT code, 8 runs (1 to 2 atoms): 6 to 71 s each on 8 vCPUs (AMD EPYC, AMD EPYC 9755, Intel Xeon).", "a search for forms and paths with the learned potential PET-OMat-S 1.0, which only proposes structures (107 atoms): 316 s on 8 vCPUs (AMD EPYC).", "a stretch of the search for the lowest path, which is many r²SCAN relaxations and elastic bands, in our DFT code (107 atoms): 51 s on one H100.", "a search for single sites' forms with the learned potential PET-OMat-S 1.0, which only proposes structures, 2 runs (107 to 108 atoms): 34 to 233 s each on 4 vCPUs (AMD EPYC).", "r²SCAN relaxations of one site, in our DFT code, 2 runs (107 to 108 atoms): 32 to 105 s each on 8 vCPUs (AMD EPYC, AMD EPYC 9755)."]}